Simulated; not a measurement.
{"formula": "Rb2KPaS4", "space_group": "P2/m", "property": "refractive index and optical absorption", "method": {"name": "r²SCAN+rVV10 by independent particles, moved to HSE06's gap, without excitons, local fields, phonons or spin–orbit coupling", "program": "dft", "known_error": "In our tests on 54 crystals with direct gaps over 1.2 eV, it missed the refractive index measured below the gap by 3% on average, while Abbe numbers were about a quarter too high, and absorption near the edge was often only half the measured."}, "notes": ["If p, d or f levels of Pa form a band edge, spin–orbit coupling mixes them, which can brighten a weak or forbidden transition, though not one that parity forbids, and can shrink the spread between polarisations. r²SCAN+rVV10 misplaces the f levels of Pa, so the transitions from or to them are unreliable.", "The onsets share the error of HSE06's gap. In our three tests on gaps that end in an empty f level, HSE06 without spin–orbit coupling lay 0 to 1.1 eV above the measured optical gap.", "Coordinates of k are in the reciprocal axes of the conventional cell.", "The remaining notes are on the crystal's structure and ground state.", "Few compounds of Pa have been made, so a missing competing phase is likelier than usual.", "The gap in r²SCAN+rVV10 is typically 20 to 30% too narrow, by our tests.", "With spin–orbit coupling a gap in r²SCAN+rVV10 is usually too narrow, so it needn't be nearer the real one than the gap without."], "caution": "Some of these results are doubtful; see the notes after them.", "values": {"refractive_index_at_long_wavelengths": 2.07, "electronic_permittivity": 4.27, "refractive_index_at_589_nm": 2.17, "refractive_index_at_589_nm_by_polarisation": {"at 53° from a": 2.03, "along b": 2.22, "at 35° from c": 2.27}, "birefringence_at_long_wavelengths": 0.194, "birefringence_at_589_nm": 0.238, "abbe_number": 12, "onset_of_direct_absorption_at_1_per_μm_eV": 3.11, "onset_above_band_gap_eV": 0.36, "onset_of_direct_absorption_at_10_per_μm_eV": 3.47, "direct_absorption_at_589_nm_per_μm": 0, "efficiency_of_an_ideal_solar_cell_0.5_μm_thick_by_direct_absorption_percent": 3.0}, "structure": {"cell": {"a": 7.598, "b": 4.209, "c": 7.875, "beta": 107.88}, "sites": [["Rb", "1a", 0, 0, 0], ["Rb", "1e", 0.5, 0.5, 0], ["K", "1f", 0, 0.5, 0.5], ["Pa", "1g", 0.5, 0, 0.5], ["S", "2m", 0.2897, 0, 0.6977], ["S", "2n", 0.3009, 0.5, 0.3068]], "relaxed_in": "r²SCAN+rVV10", "starting_structure": "a calculated one from the Alexandria database"}, "ground_state": {"method": "r²SCAN+rVV10", "program": "dft", "energy_above_hull_meV_per_atom": 28, "magnetic_order": "none"}, "notes_on_the_results": {"notes": ["Every transition is moved up by 1.08 eV, which makes the least direct gap 2.98 eV, as in HSE06. The band gap in HSE06 is 2.75 eV, and without phonons nothing is absorbed between the two.", "The transition across r²SCAN+rVV10's least direct gap, at the zone-boundary point k = (0.5, 0, −0.5), is forbidden or nearly so: its Kane energy 2|p|²/m is under 0.01 eV. The first transition at that point whose mean Kane energy is 1 eV or more lies 1.95 eV higher.", "Some polarisation reaches 1 per μm at 3.09 eV, and at 3.48 eV all of them do, a spread of 0.39 eV. The first polarisation lies along b and the last at 52° from a, 90° apart.", "Up to 10 eV, the mean ε₂, smoothed by 0.1 eV, has 5 peaks, of which the lowest in energy and the most prominent are 4.4 at 4.2 eV, 2.9 at 4.8 eV, 6.5 at 5.9 eV and 4.0 at 9.4 eV.", "Sunlight (AM1.5G) offers 3.5 mA/cm² above the band gap of 2.75 eV, of which a film 500 nm thick on a mirror, with no reflection at its front, absorbs 1.3 by direct transitions. With only the radiative loss of a perfect absorber with that gap, a film's efficiency would be 3.0%.", "Spin–orbit coupling, which is left out, narrows the least direct gap by 0.22 eV, and may move the onsets by as much."]}, "run_times": {"this_property": ["HSE06 single point with band energies (8 atoms, 48 k-points, bands at 5 k-points): 91 s on 16 vCPUs (Intel Xeon).", "r²SCAN+rVV10 single point with independent-particle optics (8 atoms, 72 k-points, 36-point k-mesh for the optics, 87 bands, k·p interpolation between the k-points): 65 s on 4 vCPUs (Intel Xeon).", "r²SCAN+rVV10 single point with independent-particle optics (8 atoms, 72 k-points, 1 k-point for the optics, 28 empty bands): 35 s on 4 vCPUs (Intel Xeon).", "Together these used 31 vCPU-minutes."]}}